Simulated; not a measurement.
{"formula": "TiRhSb", "space_group": "F-43m", "property": "lattice thermal conductivity", "of": {"temperature_K": 300}, "method": {"name": "the phonons' Boltzmann equation with three-phonon, four-phonon and isotope scattering, and wave-like tunnelling between branches, on forces from r²SCAN", "program": "The DFT code, phono3py 4.13 and FourPhonon 1.3, with our own scripts for the force constants", "known_error": "In our test of r²SCAN near 300 K on 44 crystals that are bonded in three dimensions, it lay typically 13% above single crystals' measured values and 50% above polycrystals', and one in ten was off by a factor of 2."}, "notes": ["The crystal is taken as perfectly ordered, and any mixing of its elements on one kind of site, as in a solid solution, would usually lower the conductivity, and greatly if their masses differ widely.", "The conductivity is a mean over directions, for the perfect lattice as it is at 0 K, whether or not that survives to this temperature.", "The force constants were fitted to the forces in 78 randomly displaced supercells, with Born charges found by perturbation theory with r²SCAN.", "The strongest bonds set the cubic forces' share, which says little of a loosely held atom.", "The carriers' medians are weighted by the heat that each mode carries, and that of the free path needn't be the product of the other two. These medians follow whichever modes still carry the heat, so more scattering can raise them.", "Branches are counted from the lowest at each wavevector.", "The phonons' mesh has 4,913 wavevectors, and a listed mode's share of the heat is that of all its equivalent wavevectors together. The modes nearest Γ also stand for the longer waves that the mesh misses, so their shares, and those of the lowest frequencies, depend on the mesh.", "The grains' walls are taken to scatter every phonon.", "Wavevectors q are in the reciprocal axes of the conventional cell.", "The values leave out spin–orbit coupling."], "caution": "The crystal's structure or ground state is in some doubt; see the notes after the results.", "structure": {"cell": {"a": 6.105}, "sites": [["Ti", "4a", 0, 0, 0], ["Rh", "4c", 0.25, 0.25, 0.25], ["Sb", "4b", 0.5, 0.5, 0.5]], "relaxed_in": "r²SCAN", "starting_structure": "a calculated one from the Materials Cloud three-dimensional crystals database, as copied in the data set Massive Atomic Diversity"}, "values": {"conductivity_W_per_m_K": 22, "isotopically_pure_conductivity_W_per_m_K": 22, "conductivity_in_100_nm_grains_W_per_m_K": 10, "frequency_below_which_heat_is_carried_in_100_nm_grains_cm-1": {"50%": 90, "90%": 185}, "percent_of_heat_by_the_lowest_three_branches_in_100_nm_grains": 88, "lattice_thermal_diffusivity_mm2_per_s": 11, "isochoric_heat_capacity_MJ_per_m3_K": 2.03, "heat_carriers": {"median_free_path_nm": 110, "median_speed_km_per_s": 2.7, "median_lifetime_ps": 31, "percent_of_heat_capacity_that_carries_half_the_heat": 1.9}, "frequency_below_which_heat_is_carried_cm-1": {"50%": 70, "90%": 134}, "percent_of_heat_by_frequency_cm-1": {"0 to 20": 12, "20 to 40": 14, "40 to 60": 16, "60 to 80": 17, "80 to 100": 16, "100 to 120": 12, "120 to 140": 4, "140 to 160": 3, "160 to 180": 0, "180 to 200": 3, "over 200": 3}, "percent_of_heat_by_branch": {"1": 27, "2": 31, "3": 35, "4": 3, "5": 1, "6": 1, "7 to 9": 1}, "modes_that_carry_the_most_heat": [{"branch": 3, "at": "q = (1/17, 1/17, 1/17)", "equivalent_wavevectors": 8, "frequency_cm-1": 31, "speed_km_per_s": 5.5, "lifetime_ps": 160, "percent_of_heat": 4.8}, {"branch": 1, "at": "q = (1/17, 1/17, 1/17)", "equivalent_wavevectors": 8, "frequency_cm-1": 15, "speed_km_per_s": 2.7, "lifetime_ps": 530, "percent_of_heat": 3.8}, {"branch": 2, "at": "q = (1/17, 1/17, 1/17)", "equivalent_wavevectors": 8, "frequency_cm-1": 15, "speed_km_per_s": 2.7, "lifetime_ps": 530, "percent_of_heat": 3.8}, {"branch": 3, "at": "q = (2/17, 2/17, 0)", "equivalent_wavevectors": 12, "frequency_cm-1": 49, "speed_km_per_s": 5.2, "lifetime_ps": 84, "percent_of_heat": 2.6}, {"branch": 3, "at": "q = (3/17, 1/17, 1/17)", "equivalent_wavevectors": 24, "frequency_cm-1": 57, "speed_km_per_s": 5.1, "lifetime_ps": 46, "percent_of_heat": 2.6}, {"branch": 1, "at": "q = (2/17, 0, 0)", "equivalent_wavevectors": 6, "frequency_cm-1": 19, "speed_km_per_s": 2.8, "lifetime_ps": 440, "percent_of_heat": 2.5}, {"branch": 2, "at": "q = (2/17, 0, 0)", "equivalent_wavevectors": 6, "frequency_cm-1": 19, "speed_km_per_s": 2.8, "lifetime_ps": 440, "percent_of_heat": 2.5}, {"branch": 3, "at": "q = (2/17, 0, 0)", "equivalent_wavevectors": 6, "frequency_cm-1": 34, "speed_km_per_s": 5.3, "lifetime_ps": 93, "percent_of_heat": 1.8}], "heat_capacity_weighted_anharmonic_linewidth_percent_of_frequency": 0.35, "cubic_forces_at_classical_thermal_displacements_percent_of_harmonic": 14, "four_phonon_percent_of_heat_carrying_phonons_scattering": 4, "tunnelling_percent_of_conductivity": 0}, "ground_state": {"method": "r²SCAN", "program": "dft", "energy_above_hull_meV_per_atom": 0, "magnetic_order": "none"}, "notes_on_the_results": {"notes": ["The conductivity would be 5% higher without four-phonon scattering, and 4% lower in the relaxation-time approximation.", "Our own correction for the longest sound waves, which phono3py's mesh samples poorly, gives 9% of the conductivity.", "By the fitted force constants, the lowest optical mode at Γ is 207 cm⁻¹, with 55% of its kinetic energy on Sb, 26% on Rh and 19% on Ti; and the lowest mode of the waves that double the cell, at L, is 98 cm⁻¹, moving the atoms mostly across the wavevector, with 49% of its kinetic energy on Sb and 48% on Rh.", "A separate calculation of its harmonic spectrum, by frozen waves, found no imaginary mode at its own wavevectors.", "The remaining notes are on the crystal's structure and ground state.", "Without spin–orbit coupling, a narrow gap in r²SCAN of a compound of Sb, Te, Hg or Tl can be too wide as well as too narrow."]}, "run_times": {"this_property": ["Drawing of randomly displaced supercells: 1 s on 4 vCPUs (AMD EPYC).", "r²SCAN single point, 76 runs: from 12 s (18 atoms, 24 k-points) to 40 s (30 atoms, 16 k-points) on 4 vCPUs (AMD EPYC), summing to 33 min.", "r²SCAN single point, 6 runs (30 atoms): from 15 s (18 k-points) to 27 s (36 k-points) on 16 vCPUs (AMD EPYC), summing to 2.0 min.", "r²SCAN DFPT permittivity and Born charges with their ground state (3 atoms, 7×7×7 k-mesh, further k-points of its own for the field's response): 9 s on 4 vCPUs (AMD EPYC).", "phono3py and FourPhonon, phonon Boltzmann transport with three-phonon scattering and randomly sampled four-phonon processes, after a fit of force constants to given forces (3 atoms, 4,913 three-phonon q-points): 65 s on 16 vCPUs (AMD EPYC).", "Together these used 3.0 vCPU-hours."]}}